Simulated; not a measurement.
{"formula": "Cs3LiCe2Se6", "space_group": "C2/m", "property": "refractive index and optical absorption", "method": {"name": "r²SCAN+rVV10 by independent particles, moved to HSE06's gap, without excitons, local fields, phonons or spin–orbit coupling", "program": "dft", "known_error": "In our tests on 54 crystals with direct gaps over 1.2 eV, it missed the refractive index measured below the gap by 3% on average, while Abbe numbers were about a quarter too high, and absorption near the edge was often only half the measured."}, "notes": ["r²SCAN+rVV10 misplaces the f levels of Ce, so the transitions from or to them are unreliable.", "The onsets share the error of HSE06's gap. In our three tests on gaps that end in an empty f level, HSE06 without spin–orbit coupling lay 0 to 1.1 eV above the measured optical gap.", "Coordinates of k are in the reciprocal axes of the conventional cell.", "The remaining notes are on the crystal's structure and ground state.", "r²SCAN leaves the 4f electron of trivalent Ce at the Fermi level, which can make an insulator a metal. A partly filled 4f shell has several states in r²SCAN, and a calculation can end in one that is up to 0.1 eV per atom above the lowest.", "The gap in r²SCAN+rVV10 is typically 20 to 30% too narrow, by our tests."], "caution": "Some of these results are doubtful; see the notes after them.", "structure": {"cell": {"a": 7.392, "b": 12.838, "c": 8.593, "beta": 106.42}, "sites": [["Cs", "2a", 0, 0, 0], ["Cs", "4g", 0, 0.342, 0], ["Li", "2d", 0, 0.5, 0.5], ["Ce", "4h", 0, 0.1671, 0.5], ["Se", "4i", 0.2169, 0, 0.6809], ["Se", "8j", 0.2361, 0.3259, 0.6879]], "relaxed_in": "r²SCAN+rVV10", "starting_structure": "a calculated one from the Alexandria database"}, "values": {"refractive_index_at_long_wavelengths": 2.4, "electronic_permittivity": 5.74, "refractive_index_at_589_nm": 2.99, "refractive_index_at_589_nm_by_polarisation": {"perpendicular to the ab plane": 2.6, "along a": 3.15, "along b": 3.18}, "birefringence_at_long_wavelengths": 0.172, "birefringence_at_589_nm": 0.583, "abbe_number": null, "onset_of_direct_absorption_at_1_per_μm_eV": 2.16, "onset_above_band_gap_eV": 0.17, "onset_of_direct_absorption_at_10_per_μm_eV": 2.24, "direct_absorption_at_589_nm_per_μm": 0.2, "efficiency_of_an_ideal_solar_cell_0.5_μm_thick_by_direct_absorption_percent": 18.1}, "ground_state": {"method": "r²SCAN+rVV10", "program": "dft", "energy_above_hull_meV_per_atom": 46, "magnetic_order": "none"}, "notes_on_the_results": {"notes": ["Every transition is moved up by 0.84 eV, which makes the least direct gap 2.08 eV, as in HSE06. The band gap in HSE06 is 2.00 eV, and without phonons nothing is absorbed between the two.", "The transition across r²SCAN+rVV10's least direct gap, at a point near k = (0.39, 0.39, −0.2), is forbidden or nearly so: its Kane energy 2|p|²/m is under 0.01 eV. The first transition at that point whose mean Kane energy is 1 eV or more lies 2.48 eV higher.", "The polarisations' onsets lie close together: their spread, from where one reaches 1 per μm to where all do, is 0.06 eV.", "Up to 9 eV, the mean ε₂, smoothed by 0.1 eV, has peaks of 4.8 at 2.4 eV, 4.9 at 4.3 eV and 7.7 at 7.5 eV.", "Light of 589 nm lies above the direct gap, so the index there is the real part of a complex one, which we haven't tested and which can change fast with the wavelength. The mean index doesn't rise from 656 nm to 486, where it is 2.73 and 2.61, so it has no Abbe number.", "Sunlight (AM1.5G) offers 14.6 mA/cm² above the band gap of 2.00 eV, of which a film 500 nm thick on a mirror, with no reflection at its front, absorbs 11.6 by direct transitions. With only the radiative loss of a perfect absorber with that gap, a film's efficiency would be 18.1%.", "Spin–orbit coupling, which is left out, narrows the band gap by 0.08 eV, and may move the onsets by as much.", "The remaining notes are on the crystal's structure and ground state.", "Its Ce comes out tetravalent, with no moment, which is doubtful in a compound without N, O, F or Cl: in our tests Ce was trivalent in all 30 such compounds that had a gap and a measured structure, though most of their formulas ask for that. So the real crystal, if it exists, may have moments on Ce, and then a narrower gap or none, whatever the method's usual error."]}, "run_times": {"this_property": ["HSE06 single point with band energies (12 atoms, 45 k-points, bands at 8 k-points): 6.9 min on 16 vCPUs (Intel Xeon).", "r²SCAN+rVV10 single point with independent-particle optics (12 atoms, 48 k-points, 167 bands, k·p interpolation between the k-points): 3.5 min on 4 vCPUs (Intel Xeon).", "r²SCAN+rVV10 single point with independent-particle optics (12 atoms, 48 k-points, 1 k-point for the optics, 44 empty bands): 97 s on 4 vCPUs (Intel Xeon).", "Together these used 2.2 vCPU-hours."]}}